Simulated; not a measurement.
{"formula": "La2O2(CO3)", "space_group": "C2/c", "property": "lattice thermal conductivity", "of": {"temperature_K": 600}, "method": {"name": "the phonons' Boltzmann equation with three-phonon, four-phonon and isotope scattering, and wave-like tunnelling between branches, on forces from r²SCAN", "program": "The DFT code, phono3py 4.13 and FourPhonon 1.3, with our own scripts for the force constants", "known_error": "In our tests near 300 K, some in PBEsol, crystals that were too anharmonic for this method or had imaginary modes came out at 0.3 to 4 times the measured value."}, "notes": ["The crystal is taken as perfectly ordered, and any mixing of its elements on one kind of site, as in a solid solution, would usually lower the conductivity, and greatly if their masses differ widely.", "An element's sites are numbered in the order in which the structure lists them.", "Wavevectors q are in the reciprocal axes of the conventional cell.", "The remaining notes are on the crystal's structure and ground state.", "The gap in r²SCAN is typically 20 to 30% too narrow, by our tests."], "caution": "Some of these results are doubtful; see the notes after them.", "values": {"conductivity_W_per_m_K": null}, "structure": {"cell": {"a": 12.234, "b": 7.064, "c": 16.494, "beta": 104.3}, "sites": [["La", "8f", 0.0518, 0.0871, 0.4051], ["La", "8f", 0.1136, 0.4185, 0.5969], ["La", "8f", 0.2164, 0.419, 0.9055], ["C", "4e", 0, 0.804, 0.25], ["C", "8f", 0.1931, 0.223, 0.2498], ["O", "4e", 0, 0.9851, 0.25], ["O", "8f", 0.0235, 0.2838, 0.8205], ["O", "8f", 0.0667, 0.4157, 0.4475], ["O", "8f", 0.103, 0.0815, 0.559], ["O", "8f", 0.1248, 0.2682, 0.1799], ["O", "8f", 0.1743, 0.2658, 0.321], ["O", "8f", 0.2168, 0.3677, 0.7514], ["O", "8f", 0.2296, 0.0844, 0.9408]], "relaxed_in": "r²SCAN", "starting_structure": "a calculated one from the Materials Project"}, "ground_state": {"method": "r²SCAN", "program": "dft", "energy_above_hull_meV_per_atom": 0, "magnetic_order": "none"}, "notes_on_the_results": {"notes": ["The conductivity isn't settled, since the calculation gives its phonons a mean width of 18.3% of their frequencies, counting none as over 100%, which is too wide for the method, whose limit is 8%. That width may be the method's error, since the crystal has stiff bonds, with phonons up to 1562 cm⁻¹, and where such bonds swing, as in a molecular ion, this method can overstate four-phonon scattering. Without four-phonon scattering, whose calculated rates are unsure once they are so high, the mean width would be 4.2%. The fitted force constants give no imaginary phonon.", "The solution itself came to 1.07 W/(m K), as a mean over directions. That and the figures below may be far off, and count as no values. In our tests, crystals that were too anharmonic mostly came out at 0.4 to 0.9 times their measured conductivities, but CuI at 4 times. The force constants were fitted to the forces in 70 randomly displaced supercells, with Born charges found by perturbation theory with r²SCAN.", "By direction, the solution came to 1.03 W/(m K) along a, 0.90 along b and 1.25 along c, and its principal values are 0.90, 1.03 and 1.29. The lowest lies along b.", "The heat capacity is 2.53 MJ/(m³ K). In displacements as large as classical thermal motion's, the cubic forces are 19% of the harmonic ones. The strongest bonds set that figure, which says little of a loosely held atom. Over all the modes, most of which carry little heat, the phonons' widths are on average 18.3% of their frequencies, and would be 4.2% without four-phonon scattering. Four-phonon collisions make 42% of the scattering of those that carry the heat.", "Half of the heat is carried by phonons below 46 cm⁻¹, and nine tenths below 200, in a spectrum that reaches 1562 and whose widest gap runs from 1101 to 1426. Half is carried by free paths of over 11 nm, in modes that hold 0.26% of the heat capacity. Half is carried by phonons that are faster than 2.9 km/s, and half by those that live longer than 3.7 ps. These medians follow whichever modes still carry the heat, so more scattering can raise them.", "By frequency, in steps of 50 cm⁻¹ from zero, the shares of the heat are 58, 26, 3, 3, 1, 2, 1 and 1%, with 5% above 400. By branch, counted from the lowest at each wavevector, the first 6 carry 23, 26, 15, 6, 11 and 0%, and the other 138 together 18%.", "These are the 8 modes with the largest shares of the heat on this mesh of 90 wavevectors, each with its number of equivalent wavevectors, its frequency, speed and lifetime, and their joint share: branch 5 at q = (0, 0, 1/3), ×2, 47 cm⁻¹, 6.6 km/s, 5.7 ps, 8.9%; branch 3 at q = (1/3, 0, 0), ×2, 50 cm⁻¹, 5.1 km/s, 6.3 ps, 7.7%; branch 1 at q = (0, 0, 1/3), ×2, 22 cm⁻¹, 3.1 km/s, 16 ps, 5.5%; branch 2 at q = (0, 0, 1/3), ×2, 23 cm⁻¹, 3.1 km/s, 15 ps, 5.1%; branch 2 at q = (1/3, 0, 0), ×2, 30 cm⁻¹, 3.1 km/s, 8.7 ps, 4.0%; branch 1 at q = (1/3, 0, 0), ×2, 25 cm⁻¹, 2.7 km/s, 11 ps, 3.8%; branch 2 at q = (0, 1/5, 1/3), ×4, 37 cm⁻¹, 3.1 km/s, 3.8 ps, 3.0%; branch 2 at q = (1/3, 0, −1/3), ×2, 32 cm⁻¹, 3.1 km/s, 5.8 ps, 2.6%. The modes nearest Γ also stand for the longer waves that the mesh misses, so their shares, and those of the lowest frequencies, depend on the mesh. The four-phonon rates are sampled at random, so the lifetime and share of a mode that is scattered mostly that way can be far off.", "It would be 83% higher without four-phonon scattering, the same with one isotope of each element, and the same by relaxation times, which treat every collision as resisting the flow. Tunnelling between modes gives 49% of it, or 0.53 W/(m K), which is left out of the shares of the heat above. Our own correction for the longest sound waves, which phono3py's mesh samples poorly, gives 11% of the conductivity. In grains of 100 nm, whose walls scatter every phonon, it is 0.98 W/(m K), or 92% as much. That includes 0.53 W/(m K) of tunnelling, which was calculated again with the walls' scattering added to the modes' widths. Of the heat in those grains, tunnelling aside, half is carried below 47 cm⁻¹ and nine tenths below 286, and the lowest three branches carry 61%. With tunnelling, the conductivity within such a grain is 0.94 W/(m K) along a, 0.86 along b and 1.12 along c. Tunnelling isn't calculated again for the mean values without four-phonon scattering and with one isotope of each element, but is held at 0.53 W/(m K).", "By the fitted force constants, the lowest optical mode at Γ is 51 cm⁻¹, moving the atoms mostly along a, with 90% of its kinetic energy on La (33% on La2 and 32% on La3); and the lowest mode of the waves that double the cell, at q = (0, 0, 1/2), is 32 cm⁻¹, with 80% of its kinetic energy on La (28% on La2 and 27% on La1) and 18% on O. Under 40 cm⁻¹ the fit can be off by tens of cm⁻¹, and can hide a weak instability. A mode can be low because its atoms are heavy, so these shares needn't show which atom is held most loosely.", "At 600 K its phonons are strongly damped. Heat then also shifts their frequencies, which is left out, and can change the value by a third or more. The widths and the four-phonon share may be too high, and the conductivity too low, since the crystal has stiff bonds, with phonons up to 1562 cm⁻¹, and where such bonds swing, as in a molecular ion, this method can overstate four-phonon scattering.", "A separate calculation of its harmonic spectrum, by frozen waves, found no imaginary mode at its own wavevectors."]}, "run_times": {"this_property": ["Drawing of randomly displaced supercells: 9 s on 4 vCPUs (AMD EPYC).", "r²SCAN single point, 74 runs: from 11 s (144 atoms, 1 k-point) to 58 s (240 atoms, 2 k-points) on 16 vCPUs (AMD EPYC), summing to 37 min.", "r²SCAN DFPT permittivity and Born charges with their ground state (48 atoms, 15 k-points, further k-points of its own for the field's response): 23 s on 16 vCPUs (AMD EPYC).", "phono3py and FourPhonon, phonon Boltzmann transport with three-phonon scattering and randomly sampled four-phonon processes, after a fit of force constants to given forces (48 atoms, 90 three-phonon q-points): 26 min on 16 vCPUs (Intel Xeon).", "Together these used 17 vCPU-hours."]}}